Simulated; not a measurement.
{"film": "amorphous In–Ga oxide (In:Ga = 1:5)", "defect": "none", "method": "Plane-wave PAW DFT in VASP 6.6.1, with the potentials In_d, Ga_d_GW, Zn, O and H, at 450 eV, in a periodic amorphous cell of about 72 metal atoms, made self-consistent at the one k-point (¼, ¼, ¼). Each run begins with a rough one in PBEsol, which in a charged cell gives a BRMIX warning, as it starts from neutral atoms. Every run is a single point at a structure that r²SCAN relaxed in our DFT code, in a cell that a learned potential had quenched. r²SCAN and LAK are meta-GGAs, and HSE06 is a screened hybrid. A shift is a core electron's binding energy, as XPS sees it, less its element's mean in the perfect cell. An initial-state shift has no hole, and is that of the depth of r²SCAN's 1s level, for the metals too. A shift with the hole comes from the cost in total energy of taking an electron from one atom's O 1s, In 3d, Ga 2p or Zn 2p shell and out of the cell, while the valence electrons relax, without spin, and the atoms and the other core electrons are held. That cost less the 1s level's depth is set against its mean over eight O, or two atoms of that metal, drawn at random from the perfect cell, and the difference is added to the initial-state shift. So a cell's drawn atoms of one element have the same mean shift in every method, and the methods' agreement on the metals is partly by construction. The crystals were relaxed in r²SCAN in VASP, and then run likewise. In, Ga and Zn count as bonded to O within 2.65, 2.35 and 2.5 Å, and to H within 2.45, 2.2 and 2.25, and H to O within 1.3.", "film's_making": "The film is modelled by 8 cubic, periodic and stoichiometric cells of 180 atoms, with no surface and no hydrogen of their own. A learned potential cooled each from a melt, at 10 K/ps from 1,900 to 700 K, at no pressure. r²SCAN relaxed the cells to zero pressure, though a cube keeps a shear stress of about 1 GPa, and aged them: it put a vacancy (neutral, and +2) or a proton at each O, or a hydride beside each metal atom, relaxed, undid that and relaxed again, and kept any form that was over 0.04 eV lower with no O–O or metal–metal bond. A wider search can still find lower ones. A sputtered or ALD film isn't made so, and its structure may differ.", "known_errors": "An initial-state shift can have the wrong sign beside a defect: in our first 450 or so defects, r²SCAN's hole added 0.4 to 1.0 eV at a hydroxyl, and took 0.3 to 1.0 eV from a metal with trapped electrons, 0.2 ± 0.1 from a hydride's metal and 0.1 ± 0.2 from an O beside a vacancy. Beside a charged defect that was alone, with no free carriers, the shifts would be roughly 0.2 eV higher for each positive charge and lower for each negative one, which can be 100% of them, and that isn't added. The few drawn atoms leave the zero of the shifts with a hole unsure by about 0.04 eV, or 8% of a shift of 0.5 eV. In five defects' cells, a cutoff of 600 eV or four k-points moved r²SCAN's shifts by at most 0.01 eV, or 2% of their mean size. Between gases, such shifts were within about 5% of those of PySCF with all electrons, though each metal had only two or three gases. No larger cell was tried, and no second code has repeated a film.", "lab_check": "Against hydroxyls' measured O 1s shifts in eight crystalline hydroxides and oxyhydroxides, r²SCAN's were 14% (0.16 eV) off on average, mostly too small, which passes our bar of 25%. LAK's and HSE06's were 12% off. In amorphous InGaZnO₄, ZnGa₂O₄ and ZnAl₂O₄, seven separations of O 1s from a metal's line, less the same in that metal's own oxide, were 92% (0.23 eV) off in r²SCAN, which misses that bar, though the sources themselves scatter by 0.1 to 0.3 eV. The shifts of metal–metal bonds in GaSe and InSe had the right sign and were 33% too small, but are too few for a test. No shift at a vacancy or a hydride was checked.", "series": "XPS shifts: perfect cells of amorphous In–Ga oxide (In:Ga = 1:5)", "cell": {"name": "cell 5", "atoms": "In12 Ga60 O108", "side_Å": 12.96, "film's_density_g/cm³": 5.5}, "atoms": [{"line": "In 3d of atom 1", "neighbours": "O at 2.01, 2.13, 2.14, 2.16 and 2.23 Å; nearest metal In at 3.15 Å", "initial-state_shift_in_r²SCAN_eV": 0.09, "shift_with_the_hole_eV": {"r²SCAN": 0.1, "LAK": 0.1, "HSE06": 0.1}}, {"line": "In 3d of atom 5", "neighbours": "O at 2.07, 2.10, 2.12, 2.20, 2.39 and 2.44 Å; nearest metal Ga at 2.98 Å", "initial-state_shift_in_r²SCAN_eV": 0.07, "shift_with_the_hole_eV": {"r²SCAN": 0.06, "LAK": 0.06, "HSE06": 0.06}}, {"line": "Ga 2p of atom 12", "neighbours": "O at 1.82, 1.91, 1.91, 1.95 and 1.96 Å; nearest metal Ga at 2.87 Å", "initial-state_shift_in_r²SCAN_eV": -0.42, "shift_with_the_hole_eV": {"r²SCAN": -0.4, "LAK": -0.41, "HSE06": -0.41}}, {"line": "Ga 2p of atom 32", "neighbours": "O at 1.82, 1.84, 1.89 and 1.91 Å; nearest metal Ga at 2.95 Å", "initial-state_shift_in_r²SCAN_eV": 0.09, "shift_with_the_hole_eV": {"r²SCAN": 0.07, "LAK": 0.08, "HSE06": 0.08}}, {"line": "O 1s of atom 99", "neighbours_(and_how_many_O_each_metal_has)": "Ga at 1.84 Å (4 O), Ga at 1.90 Å (5 O), In at 2.13 Å (5 O)", "initial-state_shift_in_r²SCAN_eV": 0.19, "shift_with_the_hole_eV": {"r²SCAN": 0.16, "LAK": 0.15, "HSE06": 0.16}}, {"line": "O 1s of atom 102", "neighbours_(and_how_many_O_each_metal_has)": "Ga at 1.87 Å (4 O), Ga at 1.89 Å (5 O), Ga at 1.99 Å (5 O)", "initial-state_shift_in_r²SCAN_eV": -0.06, "shift_with_the_hole_eV": {"r²SCAN": -0.11, "LAK": -0.11, "HSE06": -0.12}}, {"line": "O 1s of atom 124", "neighbours_(and_how_many_O_each_metal_has)": "Ga at 1.86 Å (4 O), Ga at 1.87 Å (4 O), Ga at 1.89 Å (4 O)", "initial-state_shift_in_r²SCAN_eV": 0.49, "shift_with_the_hole_eV": {"r²SCAN": 0.58, "LAK": 0.6, "HSE06": 0.61}}, {"line": "O 1s of atom 130", "neighbours_(and_how_many_O_each_metal_has)": "Ga at 1.88 Å (5 O), Ga at 1.88 Å (4 O), Ga at 2.06 Å (5 O)", "initial-state_shift_in_r²SCAN_eV": -0.13, "shift_with_the_hole_eV": {"r²SCAN": -0.25, "LAK": -0.26, "HSE06": -0.25}}, {"line": "O 1s of atom 157", "neighbours_(and_how_many_O_each_metal_has)": "Ga at 1.81 Å (4 O), Ga at 1.86 Å (4 O), Ga at 1.93 Å (5 O)", "initial-state_shift_in_r²SCAN_eV": -0.14, "shift_with_the_hole_eV": {"r²SCAN": 0.03, "LAK": 0.0, "HSE06": 0.02}}, {"line": "O 1s of atom 158", "neighbours_(and_how_many_O_each_metal_has)": "Ga at 1.85 Å (4 O), Ga at 1.87 Å (4 O), In at 2.19 Å (6 O)", "initial-state_shift_in_r²SCAN_eV": 0.14, "shift_with_the_hole_eV": {"r²SCAN": 0.12, "LAK": 0.12, "HSE06": 0.11}}, {"line": "O 1s of atom 167", "neighbours_(and_how_many_O_each_metal_has)": "Ga at 1.88 Å (4 O), Ga at 1.88 Å (4 O), Ga at 1.94 Å (4 O)", "initial-state_shift_in_r²SCAN_eV": 0.52, "shift_with_the_hole_eV": {"r²SCAN": 0.52, "LAK": 0.52, "HSE06": 0.53}}, {"line": "O 1s of atom 169", "neighbours_(and_how_many_O_each_metal_has)": "Ga at 1.80 Å (6 O), Ga at 1.82 Å (4 O)", "initial-state_shift_in_r²SCAN_eV": -0.67, "shift_with_the_hole_eV": {"r²SCAN": -0.7, "LAK": -0.69, "HSE06": -0.73}}], "initial-state_shifts_of_all_its_atoms_in_r²SCAN_eV": {"In": {"atoms": 12, "standard_deviation": 0.29, "least": -0.44, "most": 0.56, "mean_by_neighbours,_where_three_or_more_have_them": {"the 5 with 5 O": 0.16, "the 7 with 6 O": -0.11}}, "Ga": {"atoms": 60, "standard_deviation": 0.22, "least": -0.42, "most": 0.71, "mean_by_neighbours,_where_three_or_more_have_them": {"the 34 with 4 O": 0.03, "the 25 with 5 O": -0.05}}, "O": {"atoms": 108, "standard_deviation": 0.36, "least": -0.9, "most": 0.7, "mean_by_neighbours,_where_three_or_more_have_them": {"the 3 with Ga2": -0.62, "the 46 with Ga3": 0.16, "the 6 with Ga4": 0.25, "the 8 with In2Ga": -0.43, "the 4 with In2Ga2": 0.25, "the 38 with InGa2": -0.13}}}, "mean_binding_energy_of_O_1s_less_a_metal_line's,_less_the_same_in_its_crystalline_oxide_eV": {"In 3d, against In₂O₃": {"r²SCAN": 0.42, "LAK": 0.44, "HSE06": 0.41}, "Ga 2p, against β-Ga₂O₃": {"r²SCAN": -0.15, "LAK": -0.13, "HSE06": -0.14}}, "mean_seconds_for_one_hole_on_16_vCPUs,_with_the_last_two_starting_from_r²SCAN's_orbitals": {"the start in PBEsol": 316, "r²SCAN": 477, "LAK": 542, "HSE06": 3087}, "run_times": ["r²SCAN ground state, with core levels and field gradients, in VASP (180 atoms): 736 s on 16 vCPUs (AMD EPYC).", "single points with a core hole in r²SCAN, then LAK, then HSE06, in VASP, 12 runs (180 atoms): 3,103 to 8,916 s each on 16 vCPUs (AMD EPYC, Intel Xeon).", "LAK ground state, with core levels and field gradients, in VASP (180 atoms): 806 s on 16 vCPUs (AMD EPYC).", "HSE06 ground state, with core levels and field gradients, in VASP (180 atoms): 3,156 s on 16 vCPUs (AMD EPYC)."]}